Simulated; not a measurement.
{"series": "Ni adatoms on Co(0001), under strain", "what_changes": "the biaxial strain", "about": "These values are gathered from the members' own records, and the series may have further members that aren't given here. A pair of members is compared in the methods that have both. The methods disagree on it if two put it in opposite orders, each by more than any stated margin, and it's otherwise too close to tell if one is within that margin. Signs are counted likewise. A percentage is null where the mean size is within the margin. Agreement between methods doesn't show that they're right.", "quantities": [{"quantity": "barrier for hopping, in the easiest direction, in eV", "methods_and_checks": [{"for": ["3% of biaxial compression", "1.5% of biaxial compression", "1.5% of biaxial tension", "3% of biaxial tension"], "about": "Plane-wave PAW in the DFT code. Sites and paths were searched on a learned potential that was corrected to each member's first method, and were converged in every semilocal one, while any hybrid's values are single points. A barrier for hopping is the highest saddle on the lowest route that was found from the adatom's lowest site to a copy of it, less that site's energy. On flat faces, mostly of metals, r²SCAN+rVV10's barriers have a median error of 26% against 87 measurements, which misses our mark of 20%. No strained, capped, alloyed or partly covered metal was among them."}, {"for": ["no strain"], "about": "Plane-wave PAW in the DFT code. Sites and paths were searched on a learned potential that was corrected to each member's first method, and were converged in every semilocal one, while any hybrid's values are single points. A barrier for hopping is the highest saddle on the lowest route that was found from the adatom's lowest site to a copy of it, less that site's energy. On flat faces, mostly of metals, r²SCAN+rVV10's barriers have a median error of 26% against 87 measurements, which misses our mark of 20%."}], "members": [{"member": "3% of biaxial compression", "RPBE": 0.117, "r²SCAN+rVV10": 0.037}, {"member": "1.5% of biaxial compression", "RPBE": 0.131, "r²SCAN+rVV10": 0.047}, {"member": "no strain", "RPBE": 0.142, "r²SCAN+rVV10": 0.048}, {"member": "1.5% of biaxial tension", "RPBE": 0.151, "r²SCAN+rVV10": 0.054}, {"member": "3% of biaxial tension", "RPBE": 0.153, "r²SCAN+rVV10": 0.056}], "agreement": {"margin": 0.02, "r²SCAN+rVV10 against RPBE": {"on_each_member's_sign": {"agree": 5, "disagree": 0}, "on_each_pair's_order": {"agree": 0, "disagree": 0, "too_close_to_tell": 10}, "mean_difference": -0.0904, "mean_absolute_difference_as_percent_of_the_mean_size": 65.1, "mean_absolute_difference_in_changes_between_members_as_percent_of_their_mean_size": null}}}, {"quantity": "adsorption energy, in eV", "methods_and_checks": ["Plane-wave PAW in the DFT code. Sites and paths were searched on a learned potential that was corrected to each member's first method, and were converged in every semilocal one, while any hybrid's values are single points. An adsorption energy is from the clean slab and the free atom, and is negative where the atom binds. Against 26 measured adsorption energies of metal atoms, nearly all on metals, r²SCAN+rVV10's median error is 26% (0.53 eV; always guessing the measured median gives 15%), and it binds too strongly in 21. That misses our mark of 10%."], "members": [{"member": "3% of biaxial compression", "RPBE": -3.226, "r²SCAN+rVV10": -3.739}, {"member": "1.5% of biaxial compression", "RPBE": -3.255, "r²SCAN+rVV10": -3.771}, {"member": "no strain", "RPBE": -3.274, "r²SCAN+rVV10": -3.783}, {"member": "1.5% of biaxial tension", "RPBE": -3.297, "r²SCAN+rVV10": -3.788}, {"member": "3% of biaxial tension", "RPBE": -3.329, "r²SCAN+rVV10": -3.788}], "agreement": {"margin": 0.02, "r²SCAN+rVV10 against RPBE": {"on_each_member's_sign": {"agree": 5, "disagree": 0}, "on_each_pair's_order": {"agree": 4, "disagree": 0, "too_close_to_tell": 6}, "mean_difference": -0.498, "mean_absolute_difference_as_percent_of_the_mean_size": 15.2, "mean_absolute_difference_in_changes_between_members_as_percent_of_their_mean_size": 54.8}}}]}